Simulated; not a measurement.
{"formula": "Pt2NiGe", "space_group": "I4/mcm", "property": "phonon-limited electrical resistivity", "method": {"name": "An attempt at harmonic phonons and their coupling to the electrons by linear response in r²SCAN, without spin–orbit coupling", "program": "dft", "known_error": "In our tests, several metals that have been made had an imaginary phonon in PBEsol, and of the 48 that didn't, three had one in r²SCAN."}, "notes": ["The run wasn't on the structure given, but on the one to which it relaxes again in r²SCAN without moments."], "caution": "The crystal's structure or ground state is in some doubt; see the notes after the results.", "values": {"resistivity_300K_microohm_cm": null}, "structure": {"cell": {"a": 5.477, "c": 7.443}, "sites": [["Pt", "8h", 0.2238, 0.7238, 0], ["Ni", "4a", 0, 0, 0.25], ["Ge", "4b", 0, 0.5, 0.25]], "relaxed_in": "r²SCAN", "starting_structure": "a calculated one from the Open Quantum Materials Database"}, "ground_state": {"method": "r²SCAN", "program": "dft", "energy_above_hull_meV_per_atom": 54, "magnetic_order": "antiferromagnetic"}, "notes_on_the_results": {"notes": ["No value is given. The ground state has moments, which a run in PBEsol didn't keep, and this calculation is of the crystal without them.", "In r²SCAN it has an imaginary harmonic phonon, of 7.7i meV at Γ. The crystal may distort, or be held by its atoms' own motion, or the functional may be wrong. Over the two modes of that frequency, Pt has 38% of the atoms' mean square displacement, Ni 38% and Ge 24%. That displacement is 62% in the plane of a and b and 38% along c. Of the mean square motion between Pt and its nearest neighbours (Ni, Ge and Pt), nearly all is across the bonds.", "The remaining notes are on the crystal's structure and ground state.", "Another structure of this formula, one from the Materials Project in space group Fmmm, lies 38 meV per atom below the crystal.", "Only some starts reach its moments, and DFT often gives such a metal moments that the real one lacks, so this one's may not be real."]}, "run_times": {"this_property": ["r²SCAN single point, 2 runs (8 atoms): 4 s (75 k-points) and 9 s (9×9×9 k-mesh) on 4 vCPUs (AMD EPYC).", "r²SCAN relaxation (8 atoms, 7×7×7 k-mesh, 5 steps): 11 s on 4 vCPUs (AMD EPYC).", "r²SCAN DFPT electron–phonon coupling with its ground state, Boltzmann resistivity and Eliashberg equations, stopped early after an imaginary phonon (8 atoms, 432 k-points, 16-point q-mesh): 70 s on 60 vCPUs (AMD EPYC).", "Together these used 72 vCPU-minutes."]}}